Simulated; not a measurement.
{"formula": "LiSrPu2N4", "space_group": "Cmcm", "property": "magnetic ground state among collinear orders", "method": {"name": "r²SCAN", "program": "dft", "known_error": "On compounds of Ce, Yb and the actinides in our tests, it told rightly whether a magnet has a net moment or is an antiferromagnet in 29 of 41, and gave moments to 30 of 43 that have no magnetic order."}, "notes": ["The moments are spins alone, and a site's is that within a sphere whose radius is about 0.4 of its atom's shortest bond.", "A label such as N2 counts that element's sites, in the structure's order.", "The values with spin–orbit coupling rest on a further run, with no atom moved and the spins started along c. All the others leave it out. A small change in an actinide's spin doesn't show that the coupling matters little.", "A partly filled 5f shell has several states in r²SCAN, and a calculation can end in one that is up to 0.1 eV per atom above the lowest, with another gap and another ranking of the magnetic orders. In our tests, r²SCAN's volumes for metals with moments on plutonium ran from 6% too small to 10% too large.", "The moments on plutonium are the spins alone, without the orbital moment, which opposes the spin and is usually as large or larger. The real moments on plutonium, and their order, may be quite different, and in many such metals they vanish.", "DFT can miss strong correlation in the 5f bands of plutonium, so the real states at the Fermi level may be quite different.", "r²SCAN can give a metal moments that are too large, or that the real one lacks, and can choose the wrong order."], "caution": "Some of these results are doubtful; see the notes after them.", "values": {"magnetic_order": "antiferromagnetic", "kind_of_order_is_decided_in_this_method": false, "net_moment_μB_per_formula_unit": 0.0, "site_moments_μB": {"Pu": [3.28, -3.28], "N2": [0.22, -0.22], "N3": [0.18, -0.18]}, "with_spin_orbit": {"sizes_of_spin_moments_μB": {"Pu": 3.11, "N": {"from": 0.0, "to": 0.18}}}, "without_it_on_the_same_k_points": {"sizes_of_spin_moments_μB": {"Pu": 3.28, "N": {"from": 0.0, "to": 0.22}}}, "list_of_orders": [{"order": "parallel spins", "energy_meV_per_magnetic_atom": 0}, {"order": "the ground state's order (spins opposed in all of the Pu–Pu pairs at 3.31 Å, none at 3.48 Å, none at 4.30 Å and all at 4.84 Å)", "energy_meV_per_magnetic_atom": 2.9}, {"order": "spins opposed in none of the Pu–Pu pairs at 3.31 Å, none at 3.48 Å, all at 4.30 Å and none at 4.84 Å", "energy_meV_per_magnetic_atom": 12.5}, {"order": "spins opposed in all of the Pu–Pu pairs at 3.31 Å, half at 3.48 Å, none at 4.30 Å and none at 4.84 Å", "energy_meV_per_magnetic_atom": 57}, {"order": "spins opposed in all of the Pu–Pu pairs at 3.31 Å, none at 3.48 Å, all at 4.30 Å and all at 4.84 Å", "energy_meV_per_magnetic_atom": 67}]}, "structure": {"cell": {"a": 3.543, "b": 11.473, "c": 11.262}, "sites": [["Li", "4c", 0, 0.1714, 0.25], ["Sr", "4c", 0, 0.9014, 0.25], ["Pu", "8f", 0, 0.3673, 0.5582], ["N", "4a", 0, 0, 0], ["N", "4c", 0, 0.5771, 0.25], ["N", "8f", 0, 0.2571, 0.1016]], "relaxed_in": "r²SCAN", "starting_structure": "a calculated one from the Alexandria database"}, "ground_state": {"method": "r²SCAN", "program": "dft", "energy_above_hull_meV_per_atom": 0}, "notes_on_the_results": {"notes": ["By their coarse meshes of k-points, the list's energies can be several meV off.", "The magnetic order is undecided, since the lowest states are too close to rank with confidence. One of them has a net moment of 7.0 μB per formula unit, and the values are for another. Spins are opposed in all of the Pu–Pu pairs at 3.32 Å and in none at 3.48 Å. The spins form (010) layers 2.7 to 3.0 Å apart, two up and two down. The pairs that N bridges at over 140° are Pu–N–Pu at 4.32 Å (147°), all parallel; and Pu–N–Pu at 4.85 Å (180°), all opposed.", "This is the lowest state found from 14 collinear starts. The list's distances and energies, per Pu, are from rougher runs with fewer k-points, on the structure relaxed from parallel spins. With the two compared states relaxed and with the full k-points, this state lies 0.9 meV per Pu below parallel spins. The list leaves out further states, from +59 up.", "Spin–orbit coupling takes the ground state's density of states at the Fermi level from 0.20 to 0.34 per eV per atom."]}}